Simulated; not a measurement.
{"formula": "Ho3TaO7", "space_group": "C222_1", "property": "lattice thermal conductivity", "of": {"temperature_K": 600}, "method": {"name": "the phonons' Boltzmann equation with three-phonon, four-phonon and isotope scattering, and wave-like tunnelling between branches, on forces from r²SCAN", "program": "Our DFT code, phono3py 4.13 and FourPhonon 1.3, with our own scripts for the force constants", "known_error": "In our tests near 300 K, some in PBEsol, crystals that were too anharmonic for this method or had imaginary modes came out at 0.3 to 4 times the measured value."}, "notes": ["The crystal is taken as perfectly ordered, and any mixing of its elements on one kind of site, as in a solid solution, would usually lower the conductivity, and greatly if their masses differ widely.", "An element's sites are numbered in the order in which the structure lists them.", "Wavevectors q are in the reciprocal axes of the conventional cell. After ≡ comes the shortest equivalent one.", "Our tests of these vibrations against measurement had no crystal with a partly filled 4f shell in the core.", "The values leave out spin–orbit coupling.", "The remaining notes are on the crystal's structure and ground state.", "Ho is calculated as trivalent, with its 4f electrons held in the core, so their moment and levels are left out. Its PAW file is pslibrary's, regenerated with an added f projector that was set by agreement with VASP.", "The gap in r²SCAN is usually too narrow, but the 4f levels that are left out, above all Pr's and Tb's, can really lie inside a wide gap, and make the real one narrower still.", "The ground state's values with spin–orbit coupling are our DFT code's without it, plus the changes that VASP finds in r²SCAN, since our DFT code can't add it with our PAW files that hold 4f electrons in the core."], "caution": "Some of these results are doubtful; see the notes after them.", "structure": {"cell": {"a": 7.48, "b": 10.425, "c": 7.38}, "sites": [["Ho", "4a", 0.0354, 0, 0], ["Ho", "8c", 0.2322, 0.2679, 0.759], ["Ta", "4a", 0.5019, 0, 0], ["O", "4b", 0, 0.1292, 0.25], ["O", "4b", 0, 0.5699, 0.25], ["O", "4b", 0, 0.8607, 0.25], ["O", "8c", 0.1797, 0.371, 0.0448], ["O", "8c", 0.2063, 0.377, 0.4757]], "relaxed_in": "r²SCAN", "starting_structure": "a calculated one from the Materials Project"}, "values": {"conductivity_W_per_m_K": null}, "ground_state": {"method": "r²SCAN", "program": "our DFT code", "energy_above_hull_meV_per_atom": 0, "magnetic_order_without_4f_moments": "none"}, "notes_on_the_results": {"notes": ["The conductivity isn't settled, since at 600 K the calculated widths of its phonons are on average 8.7% of their frequencies, and we trust this perturbation theory only up to 8%. The fitted force constants give no imaginary phonon.", "The solution itself came to 1.64 W/(m K), as a mean over directions. That and the figures below may be far off, and count as no values. In our tests, crystals that were too anharmonic mostly came out at 0.4 to 0.9 times their measured conductivities, but CuI at 4 times. The force constants were fitted to the forces in 70 randomly displaced supercells, with Born charges found by perturbation theory in our DFT code with r²SCAN.", "By direction, the solution came to 1.43 W/(m K) along a, 1.52 along b and 1.97 along c.", "The heat capacity is 2.96 MJ/(m³ K). In displacements as large as classical thermal motion's, the cubic forces are 20% of the harmonic ones. The strongest bonds set that figure, which says little of a loosely held atom. Over all the modes, most of which carry little heat, the phonons' widths are on average 8.7% of their frequencies. Four-phonon collisions make 28% of the scattering of those that carry the heat.", "Half of the heat is carried by phonons below 52 cm⁻¹, and nine tenths below 320, in a spectrum that reaches 896 and whose widest gap runs from 744 to 799. Half is carried by free paths of over 8.7 nm, in modes that hold 0.39% of the heat capacity. Half is carried by phonons that are faster than 2.5 km/s, and half by those that live longer than 3.5 ps. These medians follow whichever modes still carry the heat, so more scattering can raise them.", "By frequency, in steps of 100 cm⁻¹ from zero, the shares of the heat are 73, 14, 2, 3, 2 and 2%, with 4% above 600. By branch, counted from the lowest at each wavevector, the first 6 carry 18, 34, 15, 2, 1 and 1%, and the other 60 together 28%.", "These are the 8 modes with the largest shares of the heat on this mesh of 250 wavevectors, each with its number of equivalent wavevectors, its frequency, speed and lifetime, and their joint share: branch 1 at q = (0, 0, 1/5), ×2, 29 cm⁻¹, 3.1 km/s, 25 ps, 7.1%; branch 2 at q = (1/5, 0, 0), ×2, 28 cm⁻¹, 3.0 km/s, 27 ps, 7.0%; branch 3 at q = (0, 0, 1/5), ×2, 53 cm⁻¹, 5.5 km/s, 5.7 ps, 5.0%; branch 2 at q = (0, 1/5, 1/5), ×4, 35 cm⁻¹, 2.9 km/s, 12 ps, 4.5%; branch 2 at q = (1/5, 1/5, 0), ×4, 35 cm⁻¹, 2.8 km/s, 13 ps, 4.4%; branch 2 at q = (0, 1/5, 0), ×2, 22 cm⁻¹, 3.4 km/s, 20 ps, 4.0%; branch 2 at q = (0, 0, 1/5), ×2, 30 cm⁻¹, 3.2 km/s, 9.3 ps, 2.9%; branch 3 at q = (0, 1/5, 0), ×2, 37 cm⁻¹, 5.6 km/s, 4.7 ps, 2.6%. The modes nearest Γ also stand for the longer waves that the mesh misses, so their shares, and those of the lowest frequencies, depend on the mesh. The four-phonon rates are sampled at random, so the lifetime and share of a mode that is scattered mostly that way can be far off.", "It would be 24% higher without four-phonon scattering, the same with one isotope of each element, and the same by relaxation times. Tunnelling between modes gives 50% of it, or 0.83 W/(m K), which is left out of the shares of the heat above. Our own correction for the longest sound waves, which phono3py's mesh samples poorly, gives 10% of the conductivity. In grains of 100 nm, whose walls scatter every phonon, it is 1.49 W/(m K), or 91% as much. That includes 0.83 W/(m K) of tunnelling, which was calculated again with the walls' scattering added to the modes' widths. Of the heat in those grains, tunnelling aside, half is carried below 58 cm⁻¹ and nine tenths below 386, and the lowest three branches carry 60%. With tunnelling, the conductivity within such a grain is 1.31 W/(m K) along a, 1.42 along b and 1.76 along c. Tunnelling isn't calculated again for the mean values without four-phonon scattering and with one isotope of each element, but is held at 0.83 W/(m K).", "By the fitted force constants, the lowest optical mode at Γ is 70 cm⁻¹, with 78% of its kinetic energy on Ho (65% on Ho1 and 13% on Ho2) and 16% on O (14% on O4); and the lowest mode of the waves that double the cell, at the zone-boundary point q = (1, 0, 0) ≡ (0, 1, 0), is 22 cm⁻¹, with 65% of its kinetic energy on Ho (35% on Ho2 and 30% on Ho1) and 34% on O (24% on O4). Under 40 cm⁻¹ the fit can be off by tens of cm⁻¹, and can hide a weak instability. A mode can be low because its atoms are heavy, so these shares needn't show which atom is held most loosely.", "At 600 K its phonons are strongly damped. Heat then also shifts their frequencies, which is left out, and can change the value by a third or more. The 4f levels of Ho, which scatter phonons and hold heat in a real crystal, are left out.", "In its harmonic spectrum, by frozen waves, a mode at Γ or on the zone's boundary is too soft, beside the calculation's noise, to be sure of its frequency or that it's real."]}, "run_times": {"this_property": ["Drawing of randomly displaced supercells: 2 s on 4 vCPUs (AMD EPYC).", "Our DFT code, r²SCAN single point, 64 runs: from 10 s (88 atoms, 4 k-points) to 35 s (110 atoms, 2×2×2 k-mesh) on 16 vCPUs, summing to 20 min.", "Our DFT code, r²SCAN single point, 10 runs (66 atoms, 4 k-points): 25 to 28 s each on 4 vCPUs (AMD EPYC), summing to 4.4 min.", "Our DFT code, r²SCAN DFPT permittivity and Born charges with their ground state (22 atoms, 36 k-points, 144-point k-mesh for the field's response in a reduced basis): 2.6 min on 16 vCPUs (AMD EPYC).", "phono3py and FourPhonon, phonon Boltzmann transport with three-phonon scattering and randomly sampled four-phonon processes, after a fit of force constants to given forces (22 atoms, 250 three-phonon q-points): 5.3 min on 16 vCPUs (AMD EPYC).", "Together these used 7.8 vCPU-hours."]}}